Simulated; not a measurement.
{"formula": "BiSbS3", "space_group": "Pnma", "property": "Mössbauer parameters", "of": {"nucleus": "121Sb"}, "method": {"name": "r²SCAN+rVV10", "program": "dft", "known_error": "In our tests its isomer shifts missed 16 measured ones by 0.5 mm/s on average, and its quadrupole couplings missed 83 measured ones of various elements, three of them Sb's, by 10% in the median."}, "notes": ["The parameters are for atoms at rest. Velocities are for the γ ray of 37.13 keV. The coupling is eQVzz, for the ground level's tabulated quadrupole moment Q of −543 mb (Stone, IAEA, INDC(NDS)-0833, 2021).", "The isomer shift is against InSb, from the density at the nucleus by a straight line that is fitted to the measured shifts of 16 sites. In our tests that line put InSb itself at +0.47 mm/s, and not at zero. How well it ranks similar crystals hasn't been tested.", "Spin–orbit coupling is left out, which can move the gradients at and beside Bi and Sb. In our tests it moved some heavy elements' by next to nothing, and Bi's in Bi₂Se₃ by over half.", "The remaining notes are on the crystal's structure and ground state.", "Without spin–orbit coupling, the gap in r²SCAN+rVV10 of a compound of Pb, Bi or Po can be far wider than the real one, as it is in PbTe and Bi₂Te₃.", "With spin–orbit coupling a gap in r²SCAN+rVV10 is usually too narrow, so it needn't be nearer the real one than the gap without."], "values": {"sites": {"Sb": {"isomer_shift_mm_per_s": -6.39, "quadrupole_coupling_mm_per_s": 9.19, "Vzz_1e21_V_per_m2": -21.0, "asymmetry": 0.03, "Vzz_axis": "at 19° to its shortest bond (to S)"}}}, "structure": {"cell": {"a": 11.317, "b": 3.932, "c": 11.14}, "sites": [["Bi", "4c", 0.0083, 0.25, 0.1695], ["Sb", "4c", 0.3481, 0.25, 0.9595], ["S", "4c", 0.0501, 0.25, 0.624], ["S", "4c", 0.2069, 0.25, 0.3097], ["S", "4c", 0.3775, 0.25, 0.56]], "relaxed_in": "r²SCAN+rVV10", "starting_structure": "a calculated one from the Materials Project"}, "ground_state": {"method": "r²SCAN+rVV10", "program": "dft", "energy_above_hull_meV_per_atom": 2, "magnetic_order": "none"}, "notes_on_the_results": {"notes": ["By Löwdin's projections, Sb's valence shell holds 1.88 s and 2.36 p electrons, of which the p orbital along the axis of Vzz holds 0.88 electrons, and the two across it 0.74 each on average. These counts move charge from anions to cations, so they compare only between sites with like neighbours, and to about 0.03 electron. In our tests an imbalance of under 0.2 electron followed the gradient poorly. In a few test crystals an s electron was worth about −19 mm/s of shift, and a p electron +1."]}, "run_times": {"this_property": ["r²SCAN+rVV10 single point with electric field gradients (20 atoms, 90 k-points): 13 s on 16 vCPUs (AMD EPYC).", "r²SCAN+rVV10 single point (20 atoms, 90 k-points): 15 s on 16 vCPUs (AMD EPYC).", "Together these used 7.5 vCPU-minutes."]}}